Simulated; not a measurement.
{"formula": "Ru2Si3", "space_group": "Pbcn", "property": "spin–orbit splittings at the band edges", "method": {"name": "r²SCAN with spin–orbit coupling", "program": "dft", "known_error": "In our tests on 11 semiconductors with no atom heavier than tellurium, r²SCAN's split-off energies were typically 5% under the measured ones (in Carrier and Wei, arXiv:cond-mat/0403409), while its gaps are usually too narrow, and its spin splittings have had only one test against measurement (Sakano et al., arXiv:1205.3005)."}, "notes": ["The bands, and so the gap, were made self-consistent with spin–orbit coupling, with no atom moved.", "The crystal has an inversion, which with time reversal keeps every level twofold, so no band's spins are split.", "The remaining notes are on the crystal's structure and ground state.", "In an intermetallic compound, boride, carbide or silicide of a transition metal, the gap in r²SCAN can be too wide as well as too narrow."], "caution": "The crystal's structure or ground state is in some doubt; see the notes after the results.", "values": {"r²SCAN_gap_without_the_coupling_eV": 0.66, "r²SCAN_gap_with_the_coupling_eV": 0.65, "valence_top_at": "Γ", "conduction_bottom_at": "Γ", "valence_spin_splitting_meV": 0, "valence_spin_splitting_coefficient_α_eV_Å": 0, "conduction_spin_splitting_meV": 0, "conduction_spin_splitting_coefficient_α_eV_Å": 0}, "measured": ["The measured band gap is 0.84 eV, a direct gap, at an unstated temperature, by photothermal deflection spectroscopy, on a single crystal, taken here to be of the form with space group Pbcn (Lenssen et al., Journal of Applied Physics, 2001).", "A measured gap includes the effects of vibrations and of spin–orbit coupling, which usually narrow it, and an optical one is lower again by the exciton's binding. Where the gap is indirect, a value that isn't said to be direct or indirect may be the lowest direct gap.", "Measured: band gap 0.7 eV (low-temperature, thermal gap, approximate).", "Measured: band gap 1.04 eV (orthorhombic, single crystal).", "Measured: band gap 1.08 eV (orthorhombic, resistivity vs temperature)."], "structure": {"cell": {"a": 11.084, "b": 8.946, "c": 5.537}, "sites": [["Ru", "4c", 0, 0.0399, 0.25], ["Ru", "4c", 0, 0.5761, 0.25], ["Ru", "8d", 0.2457, 0.1877, 0.2372], ["Si", "8d", 0.0739, 0.2061, 0.9427], ["Si", "8d", 0.1328, 0.3971, 0.3964], ["Si", "8d", 0.1792, 0.0631, 0.5869]], "relaxed_in": "r²SCAN", "starting_structure": "a calculated one from the Materials Project"}, "ground_state": {"method": "r²SCAN", "program": "dft", "energy_above_hull_meV_per_atom": 0, "magnetic_order": "none"}, "notes_on_the_results": {"notes": ["Without the coupling, neither edge is a threefold level that lies clear of the other bands, so no split-off energy is given.", "The remaining notes are on the crystal's structure and ground state.", "Learned potentials relaxed some other structures of this formula and put them higher, and DFT didn't calculate them, so one may still be lower."]}, "run_times": {"this_property": ["r²SCAN+SOC single point with band energies (40 atoms, 45 k-points, with a search for the band edges): 28 min on 16 vCPUs (AMD EPYC)."]}}